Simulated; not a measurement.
{"formula": "Cd2ZnTeO6", "space_group": "R3", "property": "band gap", "method": {"name": "HSE06, without phonons or spin–orbit coupling, but for the values that name the coupling", "program": "dft", "known_error": "In our tests on 31 oxides and halides of Zn, Cd, Ga, In, Ge, Sn or Sb, HSE06's gap was nearly always narrower than the measured one, by 0.55 eV on average."}, "notes": ["HSE06's band edges were sought on its k-mesh, at points where the ground state's bands lie at or near their edges, and where its own levels pointed to a narrower gap. So a place that symmetry doesn't fix is usually taken from those bands, and is only rough.", "The change that spin–orbit coupling makes to the gap is from HSE06 made self-consistent with it.", "Coordinates of k are in the reciprocal axes of the conventional cell."], "structure": {"cell": {"a": 5.463, "c": 13.678}, "sites": [["Cd", "3a", 0, 0, 0], ["Cd", "3a", 0, 0, 0.497], ["Zn", "3a", 0, 0, 0.2352], ["Te", "3a", 0, 0, 0.7282], ["O", "9b", 0.0102, 0.4049, 0.4706], ["O", "9b", 0.0775, 0.7172, 0.3086]], "relaxed_in": "r²SCAN", "starting_structure": "a calculated one from the Alexandria database"}, "values": {"band_gap_eV": 2.66, "gap_type": "indirect, but nearly direct", "valence_top_at": "near k = (0, 0, 0.2)", "conduction_bottom_at": "Γ", "least_direct_gap_eV": 2.67, "least_direct_gap_at": "Γ", "band_gap_with_spin_orbit_eV": 2.65, "least_direct_gap_with_spin_orbit_eV": 2.66}, "ground_state": {"method": "r²SCAN", "program": "dft", "energy_above_hull_meV_per_atom": 41, "band_gap_eV": 1.58, "band_gap_with_spin_orbit_eV": 1.58, "magnetic_order": "none"}, "notes_on_the_results": {"notes": ["At their nearest, the two edges' k-points lie 0.09 Å⁻¹ apart."]}, "run_times": {"this_property": ["HSE06 single point with band energies, 2 runs (10 atoms): 13 s (3×3×3 k-mesh, bands at 1 k-point) and 29 s (98 k-points, bands at 3 k-points) on 16 vCPUs (Intel Xeon).", "HSE06+SOC single point with band energies (10 atoms, 3×3×3 k-mesh, bands at 1 k-point): 1.8 min on 16 vCPUs (Intel Xeon).", "Together these used 40 vCPU-minutes."]}}